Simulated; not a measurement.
{"material": "MoNi4", "space_group": "I4/m (87)", "method": "Plane-wave PAW DFT in our DFT code, on a perfect, fully ordered crystal, which may really be disordered, or stable only at another pressure or temperature. The main method, r²SCAN, relaxed it at 0 K within its space group, and searched its primitive cell for a lower electronic or magnetic state. Its Fermi surface is in r²SCAN, PBEsol, LAK (the meta-GGA of Lebeda, Aschebrock and Kümmel), HSE06 and r²SCAN with spin–orbit coupling, all from that structure and any moments, with no further search. Spin–orbit coupling is left out unless it's named. The interpolated bands were cut into sheets at a row of energies, for a thermal mean at 295 K, and Chambers's formula was summed over the electrons' semiclassical orbits on them, without magnetic breakdown. Except in any section on phonons, the scattering isn't calculated. Every state is assumed to have either the same mean free path λ or the same relaxation time, whose size then cancels from the weak-field Hall coefficient. In r²SCAN with spin–orbit coupling the sheets are the program's coarser ones, since the run with the usual ones failed. The Hall tensors for assumed scattering in r²SCAN with spin–orbit coupling, at 295 K, and any bands' parts of them, come instead from further runs, in which our own code summed the weak-field limit of Chambers's formula over the sheets' triangles, with no orbits. Those sheets were cut at the usual accuracy, though in r²SCAN with spin–orbit coupling without the program's optional refinement.", "definitions": "The Hall tensor R is that of E = (R B) × J, and is negative for electrons. Its mean is a third of its trace. The Hall density is 1/|eR|, from that mean, and counts the carriers only for a single round pocket. ρλ is the resistivity times an equal path, and its mean is that of the mean conductivity. The Hall mobility is the size of the mean R over the mean resistivity, so in an anisotropic metal it mixes directions. It's left out where the anisotropy is extreme, or puts it above the mobility for every choice of axes. The ballistic conductance is per area of the named plane. x lies along a, y in the plane of a and b, and z at right angles to both.", "tests": "Our tests, as shares of a Hall tensor's largest component (or of 0.5e-10 m³/C, if that is more), for assumed scattering: in the main method, finer meshes and sheets moved about 4,000 metals' tensors at 0 K by a median 0.3%, about one in 100 by over 10%, and the worst by 56%. Our own sum over the triangles stands in for the orbits where the usual sheets failed, where ρλ differs over tenfold between directions, or where the tensors at 0 and 295 K lie very far apart. In PBEsol, VASP with BoltzTraP2 repeated 131 cells of up to 8 atoms within a median 2.5% for equal paths and 5% for equal times, though a tenth were over about 20% off, and the worst 73%. The finer settings moved the mean transverse magnetoresistance at 100 T nm by a median 0.3% of itself and up to 20%, where it's over 0.001%. HSE06's k-mesh is twice as coarse as the others', and neither it nor the phonons' meshes were tested.", "lab_check": "Our Hall coefficients missed their lab check, which was fixed beforehand for equal paths. In 15 nonmagnetic compounds at room temperature, two of them silicides and none an aluminide, the main method's differed from the measured ones by a median 59%, with one sign wrong, and 5 of 14 elements' signs were wrong too. For equal times the compounds' differed by 57%, with no sign wrong. With the phonons' own scattering they differed by 39%, with no sign wrong, in the 14 that gave a value. Most of the measurements are of films or were read off figures, and three doubtful ones were left out. Other studies of three of our worst misses, which we looked for only afterwards, differ from those used by up to tenfold and lie nearer to ours, so these figures may overstate our errors up to twofold.", "doubts": ["Some of these results are doubtful; see the notes after them."], "with_the_phonons'_scattering": {"method": "The linearised Boltzmann equation was solved at 295 K, at each functional's own 0 K lattice and without spin–orbit coupling, with harmonic phonons and their couplings from density-functional perturbation theory. It leaves out thermal expansion, anharmonicity, defects and all other scattering. The mean free path is ρλ over the resistivity, averaged over three axes.", "by_method": {"r²SCAN": {"Hall_coefficient_1e-10_m3_C": {"field along a": 1.83, "field along c": 0.895, "mean": 1.52}, "resistivity_uohm_cm": {"along a": 38.3, "along c": 26.1, "mean": 33.2}, "mean_free_path_nm": 3.22, "Hall_mobility_cm2_V_s": 4.6, "cell_lengths_A": [5.669, 5.669, 3.523]}}, "the_resistivity's_lab_check": "This method missed its lab check. At room temperature the main method differed from the measured phonon-limited resistivities of 10 compounds by a factor of 1.6 on average (7 too low). Studies of one compound can differ by 70%. It differed from 16 less certain values, most of which include defects' resistance, by a factor of 1.9 on average (15 too low)."}, "Hall_coefficient_at_295_K_for_assumed_scattering_1e-10_m3_C": {"r²SCAN": {"equal_mean_free_paths": {"field along a": 0.532, "field along c": 1.79, "mean": 0.951}, "equal_relaxation_times": {"field along a": 3.28, "field along c": 0.86, "mean": 2.48}}, "PBEsol": {"equal_mean_free_paths": {"field along a": 0.494, "field along c": 1.57, "mean": 0.853}, "equal_relaxation_times": {"field along a": 3.06, "field along c": 0.623, "mean": 2.25}}, "LAK": {"equal_mean_free_paths": {"field along a": 0.58, "field along c": 1.84, "mean": 1.0}, "equal_relaxation_times": {"field along a": 3.62, "field along c": 0.966, "mean": 2.73}}, "HSE06": {"equal_mean_free_paths": {"field along a": 0.268, "field along c": 1.6, "mean": 0.714}, "equal_relaxation_times": {"field along a": 2.25, "field along c": 0.778, "mean": 1.76}}, "r²SCAN with spin–orbit coupling": {"equal_mean_free_paths": {"field along a": 0.427, "field along c": 1.7, "mean": 0.851}, "equal_relaxation_times": {"field along a": 3.41, "field along c": 0.648, "mean": 2.49}}}, "its_mean_for_equal_paths": {"sign": "All 5 methods with a value have it positive, though they share that assumption.", "range_across_methods_1e-10_m3_C": 0.286, "as_percent_of_their_mean_size": 33.0}, "from_that_mean": {"r²SCAN": {"sign": "as of holes", "Hall_density_1e22_per_cm3": 6.57, "Hall_density_per_atom": 0.744, "Hall_mobility_for_each_nm_of_path_cm2_V_s": 0.882}, "PBEsol": {"sign": "as of holes", "Hall_density_1e22_per_cm3": 7.31, "Hall_density_per_atom": 0.828, "Hall_mobility_for_each_nm_of_path_cm2_V_s": 0.801}, "LAK": {"sign": "as of holes", "Hall_density_1e22_per_cm3": 6.24, "Hall_density_per_atom": 0.706, "Hall_mobility_for_each_nm_of_path_cm2_V_s": 0.913}, "HSE06": {"sign": "as of holes", "Hall_density_1e22_per_cm3": 8.75, "Hall_density_per_atom": 0.99, "Hall_mobility_for_each_nm_of_path_cm2_V_s": 0.625}, "r²SCAN with spin–orbit coupling": {"sign": "as of holes", "Hall_density_1e22_per_cm3": 7.34, "Hall_density_per_atom": 0.831, "Hall_mobility_for_each_nm_of_path_cm2_V_s": 0.779}}, "by_band_in_r²SCAN_for_equal_paths": {"about": "The bands near the Fermi level, upwards in energy, but for those with next to no part. Two that a screw axis sticks together on a face of the zone count as one.", "bands": [{"percent_of_the_conductivity": 0.3, "part_of_the_mean_Hall_coefficient_1e-10_m3_C": 0.118}, {"percent_of_the_conductivity": 48.6, "part_of_the_mean_Hall_coefficient_1e-10_m3_C": 1.55}, {"percent_of_the_conductivity": 51.1, "part_of_the_mean_Hall_coefficient_1e-10_m3_C": -0.715}]}, "magnetoresistance": {"about": "The rise of the resistivity in a field, in % and to no finer than 0.001, for equal paths. It depends only on the field times the path. A mean is over fields and currents along x, y and z. These values have no lab check.", "transverse_mean": {"r²SCAN": {"100 T nm": 1.1, "1000 T nm": 33.0}, "PBEsol": {"100 T nm": 1.1, "1000 T nm": 33.0}, "LAK": {"100 T nm": 1.0, "1000 T nm": 31.0}, "HSE06": {"100 T nm": 1.0, "1000 T nm": 27.0}, "r²SCAN with spin–orbit coupling": {"100 T nm": 1.0, "1000 T nm": 32.0}}, "longitudinal_mean": {"r²SCAN": {"100 T nm": 0.63, "1000 T nm": 22.0}, "PBEsol": {"100 T nm": 0.63, "1000 T nm": 22.0}, "LAK": {"100 T nm": 0.58, "1000 T nm": 21.0}, "HSE06": {"100 T nm": 0.62, "1000 T nm": 23.0}, "r²SCAN with spin–orbit coupling": {"100 T nm": 0.58, "1000 T nm": 22.0}}, "in_r²SCAN_at_100_T_nm": {"field along x": {"current along x": 0.74, "current along y": 1.4, "current along z": 0.54}, "field along y": {"current along x": 1.4, "current along y": 0.73, "current along z": 0.54}, "field along z": {"current along x": 1.5, "current along y": 1.5, "current along z": 0.41}}}, "Fermi_surface": {"r²SCAN": {"rho_lambda_1e-16_ohm_m2": {"along a": 12.1, "along c": 8.88, "mean": 10.8}, "mean_speed_1e5_m_s": 2.37, "ballistic_conductance_1e15_S_m2": {"(001)": 0.786, "(100)": 0.649, "(110)": 0.651, "(101)": 0.751, "(111)": 0.727}}, "PBEsol": {"rho_lambda_1e-16_ohm_m2": {"along a": 11.8, "along c": 8.93, "mean": 10.7}, "mean_speed_1e5_m_s": 2.27, "ballistic_conductance_1e15_S_m2": {"(001)": 0.79, "(100)": 0.661, "(110)": 0.664, "(101)": 0.754, "(111)": 0.73}}, "LAK": {"rho_lambda_1e-16_ohm_m2": {"along a": 12.4, "along c": 8.94, "mean": 11.0}, "mean_speed_1e5_m_s": 2.39, "ballistic_conductance_1e15_S_m2": {"(001)": 0.78, "(100)": 0.636, "(110)": 0.637, "(101)": 0.741, "(111)": 0.717}}, "HSE06": {"rho_lambda_1e-16_ohm_m2": {"along a": 14.1, "along c": 8.26, "mean": 11.4}, "mean_speed_1e5_m_s": 3.74, "ballistic_conductance_1e15_S_m2": {"(001)": 0.796, "(100)": 0.571, "(110)": 0.574, "(101)": 0.748, "(111)": 0.72}}, "r²SCAN with spin–orbit coupling": {"rho_lambda_1e-16_ohm_m2": {"along a": 12.3, "along c": 8.93, "mean": 10.9}, "mean_speed_1e5_m_s": 2.32, "ballistic_conductance_1e15_S_m2": {"(001)": 0.78, "(100)": 0.639, "(110)": 0.64, "(101)": 0.743, "(111)": 0.719}}}, "at_0_K": {"Hall_coefficient_1e-10_m3_C": {"r²SCAN": {"equal_mean_free_paths": {"field along a": 0.244, "field along c": 2.35, "mean": 0.945}, "equal_relaxation_times": {"field along a": 3.07, "field along c": 0.668, "mean": 2.27}}}, "largest_change_of_a_component_with_finer_meshes_and_sheets_in_r²SCAN": {"equal_mean_free_paths": {"1e-10_m3_C": 0.003, "percent_of_the_largest_component": 0.1}, "equal_relaxation_times": {"1e-10_m3_C": 0.001, "percent_of_the_largest_component": 0.0}}}, "second_code": {"method": "VASP 6.6.1's PBEsol bands on the same structure, interpolated by BoltzTraP2 and summed at 295 K by our own code. That interpolation converges slowly where bands cross, so its values on a coarser mesh are given too.", "no_result": "It ran out of memory."}, "copper_calculated_likewise": {"Hall_coefficient_at_295_K_1e-10_m3_C": {"with_the_phonons'_scattering": {"r²SCAN": -0.399, "PBEsol": -0.389, "RPBE": -0.477}, "equal_mean_free_paths": {"r²SCAN": -0.357, "PBEsol": -0.358, "LAK": -0.35, "HSE06": -0.375}, "equal_relaxation_times": {"r²SCAN": -0.452, "PBEsol": -0.453, "LAK": -0.444, "HSE06": -0.472}}, "transverse_magnetoresistance_at_100_T_nm_percent": {"r²SCAN": 0.027, "PBEsol": 0.027, "LAK": 0.027, "HSE06": 0.028}}, "structure_in_r²SCAN": {"conventional_cell": {"lengths_A": [5.669, 5.669, 3.5234], "angles_deg": [90.0, 90.0, 90.0]}, "primitive_vectors_A": [[-2.8345, 2.8345, 1.7617], [2.8345, -2.8345, 1.7617], [2.8345, 2.8345, -1.7617]], "fractional_sites": [["Mo", 0.0, 0.0, 0.0], ["Ni", 0.4008, 0.1988, 0.5996], ["Ni", 0.5992, 0.8012, 0.4004], ["Ni", 0.1988, 0.5992, 0.798], ["Ni", 0.8012, 0.4008, 0.202]]}, "notes_on_the_results": {"doubts": ["In HSE06 the program warned of a possible lower state, with a gap or unpaired spins, though true metals can get that warning too. None was searched for."]}, "run_times": ["r²SCAN relaxation of the crystal, with a search for lower electronic states, in our DFT code (5 atoms): 963 s on 32 vCPUs (AMD EPYC).", "r²SCAN Fermi sheets at 295 K, with their orbits in a magnetic field, in our DFT code (5 atoms): 509 s on 16 vCPUs (Intel Xeon).", "r²SCAN Fermi sheets at 0 K, with their orbits in a magnetic field, in our DFT code, 2 runs (5 atoms): 26 to 132 s each on 16 vCPUs (Intel Xeon).", "PBEsol Fermi sheets at 295 K, with their orbits in a magnetic field, in our DFT code (5 atoms): 161 s on 16 vCPUs (AMD EPYC).", "LAK Fermi sheets at 295 K, with their orbits in a magnetic field, in our DFT code (5 atoms): 161 s on 16 vCPUs (AMD EPYC).", "HSE06 Fermi sheets at 295 K, with their orbits in a magnetic field, in our DFT code (5 atoms): 243 s on 16 vCPUs (AMD EPYC).", "r²SCAN with spin–orbit coupling Fermi sheets at 295 K, with their orbits in a magnetic field, in our DFT code, in which at least one calculation stopped for want of memory: 202 s on 16 vCPUs (Intel Xeon).", "r²SCAN with spin–orbit coupling Fermi sheets at 295 K, with their orbits in a magnetic field, in our DFT code (5 atoms): 53 s on 16 vCPUs (AMD EPYC).", "r²SCAN phonons and their Hall coefficient, in our DFT code (5 atoms): 6,046 s on 32 vCPUs (Intel Xeon).", "r²SCAN with spin–orbit coupling Fermi sheets at 295 K, for the sum over their triangles, in our DFT code (5 atoms): 92 s on 16 vCPUs (Intel Xeon)."]}